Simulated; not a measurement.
{"formula": "Y2Zr2S7", "space_group": "Imm2", "property": "band gap", "method": {"name": "HSE06, without phonons or spin–orbit coupling, but for the values that name the coupling", "program": "dft", "known_error": "In our tests on 27 semiconductors to which it gave under 1 eV, HSE06 missed the measured gap by 0.2 eV on average."}, "notes": ["The change that spin–orbit coupling makes to the gap is from HSE06 made self-consistent with it.", "Coordinates of k are in the reciprocal axes of the conventional cell."], "values": {"band_gap_eV": 0.58, "gap_type": "indirect", "valence_top_at": "Γ", "conduction_bottom_at": "zone-boundary point k = (0, 1, 0)", "least_direct_gap_eV": 0.74, "least_direct_gap_at": "Γ", "band_gap_with_spin_orbit_eV": 0.58, "least_direct_gap_with_spin_orbit_eV": 0.73}, "structure": {"cell": {"a": 3.802, "b": 13.736, "c": 8.365}, "sites": [["Y", "4d", 0, 0.2325, 0], ["Zr", "2a", 0, 0, 0.2576], ["Zr", "2b", 0, 0.5, 0.204], ["S", "2a", 0, 0, 0.926], ["S", "4d", 0, 0.1035, 0.5236], ["S", "4d", 0, 0.319, 0.2962], ["S", "4d", 0, 0.3725, 0.7082]], "relaxed_in": "r²SCAN", "starting_structure": "a calculated one from the Alexandria database"}, "ground_state": {"method": "r²SCAN", "program": "dft", "energy_above_hull_meV_per_atom": 85, "band_gap_eV": 0.16, "magnetic_order": "none"}, "run_times": {"this_property": ["HSE06 single point with band energies, 4 runs (11 atoms): from 20 s (45 k-points, bands at 4 k-points) to 34 s (96 k-points, bands at 5 k-points) on 16 vCPUs (AMD EPYC), summing to 97 s.", "r²SCAN+SOC single point with band energies (11 atoms, 81 k-points, with a search for the band edges over many further k-points): 13 s on 16 vCPUs (AMD EPYC).", "HSE06+SOC single point with band energies, 2 runs (11 atoms, 45 k-points): 80 s (bands at 1 k-point) and 2.9 min (bands at 4 k-points) on 16 vCPUs (AMD EPYC).", "Together these used 97 vCPU-minutes."]}}